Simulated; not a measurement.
{"formula": "Sr3Pd2Ga9", "space_group": "Immm", "property": "relaxed structure and formation energy", "method": {"name": "r²SCAN", "program": "dft", "known_error": "On alloys and other crystals with few anions or none in our tests, it missed measured formation enthalpies by 0.05 eV per atom and volumes by 1.5% on average. Its competing phases and elements may have used any of our builds. Put on one zero, their energies agreed within 0.13 meV per atom in nine of ten, but about one magnetic run in fifty ended in another state."}, "notes": ["A learned potential took the relaxation's first steps, and DFT finished it. No distortion of lower symmetry was looked for, except any that an order of spins or orbitals brings, so the crystal may be unstable against one.", "The hull is built from a list of measured and predicted phases of these elements, in the same method. Most of those were relaxed by a learned potential and then loosely by DFT, which in a few left the potential's cell as it was.", "In our tests the cohesive energies of 22 transition metals missed by 0.4 eV per atom on average, and a compound carries its elements' errors in proportion.", "The states at the Fermi level are averaged over about 0.1 eV.", "A label such as Sr1 counts that element's sites, in the structure's order.", "The formation energy is relative to fcc Sr (ferromagnetic in r²SCAN, unlike the real metal; the moments lower that metal by about 8 meV per Sr atom), fcc Pd (ferromagnetic in r²SCAN, unlike the real metal; the moments lower that metal by about 10 meV per Pd atom) and α-Ga.", "Our list of phases has no other structure of this formula, so none was compared."], "structure": {"cell": {"a": 4.391, "b": 9.994, "c": 12.828}, "sites": [["Sr", "2a", 0, 0, 0], ["Sr", "4i", 0, 0, 0.3099], ["Pd", "4h", 0, 0.2166, 0.5], ["Ga", "2d", 0.5, 0, 0.5], ["Ga", "8l", 0, 0.2799, 0.1284], ["Ga", "8l", 0, 0.3605, 0.3332]], "relaxed_in": "r²SCAN", "before_relaxation": {"source": "a calculated one from the Alexandria database", "space_group": "Immm", "cell": {"a": 4.44, "b": 10.183, "c": 12.908}, "sites": [["Sr", "2a", 0, 0, 0], ["Sr", "4i", 0, 0, 0.3137], ["Pd", "4h", 0, 0.2253, 0.5], ["Ga", "2d", 0.5, 0, 0.5], ["Ga", "8l", 0, 0.2793, 0.1261], ["Ga", "8l", 0, 0.3625, 0.331]]}}, "values": {"formation_energy_eV_per_atom": -0.557, "energy_above_hull_meV_per_atom": 64, "cohesive_energy_eV_per_atom": 3.35, "band_gap_eV": 0.0, "states_at_fermi_level_per_eV_per_atom": 0.35, "unenhanced_sommerfeld_coefficient_mJ_per_K2_per_mol_of_atoms": 0.82, "density_g_per_cm3": 6.51, "volume_Å3_per_atom": 20.11, "magnetic_order": "none", "dimensions_of_bonding": 3, "is_polar": false, "nearest_neighbours_Å": {"Pd–Ga": 2.58, "Ga–Ga": 2.65, "Sr–Ga": 3.18}, "neighbours": {"Sr1": "12 Ga (4 at 3.25 and 8 at 3.37 Å), 4 Pd at 3.58 Å and 2 Sr at 3.98 Å", "Sr2": "14 Ga at 3.18 to 3.64 Å, 2 Pd at 3.26 Å and 1 Sr at 3.98 Å", "Pd": "8 Ga (2 at 2.58, 4 at 2.74 and 2 at 3.08 Å) and 4 Sr (2 at 3.26 and 2 at 3.58 Å)", "Ga1": "4 Ga at 2.75 Å, 4 Pd at 3.08 Å and 4 Sr at 3.28 Å [distorted cuboctahedron]", "Ga2": "4 Ga (2 at 2.65 and 2 at 2.75 Å), 2 Pd at 2.74 Å and 4 Sr (2 at 3.21, 1 at 3.25 and 1 at 3.64 Å) [1 more Ga at 3.29 Å]", "Ga3": "1 Pd at 2.58 Å, 4 Ga (2 at 2.65, 1 at 2.75 and 1 at 2.79 Å) and 5 Sr (2 at 3.18, 2 at 3.37 and 1 at 3.62 Å)"}, "lowest_mixture_of_other_formulas": [{"formula": "SrPdGa3", "space_group": "Cmcm", "share_of_atoms": 0.714, "formation_energy_eV_per_atom": -0.659, "structure_is_from": "the Materials Project"}, {"formula": "SrGa4", "space_group": "I4/mmm", "share_of_atoms": 0.179, "formation_energy_eV_per_atom": -0.479, "structure_is_from": "the Materials Project"}, {"formula": "SrGa2", "space_group": "P6/mmm", "share_of_atoms": 0.107, "formation_energy_eV_per_atom": -0.602, "structure_is_from": "the Materials Project"}], "energy_above_that_mixture_meV_per_atom": 64}, "notes_on_the_results": {"notes": ["No moments survive from a start with parallel spins."]}, "run_times": {"relaxation_and_ground_state": ["The learned potential PET-MAD, first guess at the structure, which DFT may not use (14 atoms): 12 s on 4 vCPUs (Intel Xeon).", "r²SCAN single point, 2 runs (14 atoms): 11 s (40 k-points, spin-polarised) and 12 s (135 k-points, light settings) on 4 vCPUs (AMD EPYC).", "r²SCAN single point, 2 runs (14 atoms): 8 s (135 k-points, spin-polarised, light settings) and 15 s (324 k-points) on 16 vCPUs (Intel Xeon).", "r²SCAN relaxation, 2 runs (14 atoms): 28 s (135 k-points, 6 steps) and 41 s (324 k-points, 7 steps) on 16 vCPUs (Intel Xeon).", "r²SCAN single point with band energies (14 atoms, 160 k-points, bands at 148 k-points): 25 s on 16 vCPUs (AMD EPYC).", "Together these used 34 vCPU-minutes."]}}